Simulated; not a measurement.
{"formula": "Sc3Co2IrSn3", "space_group": "P-62m", "property": "relaxed structure and formation energy", "method": {"name": "r²SCAN", "program": "dft", "known_error": "On magnetic metals in our tests, it missed measured formation enthalpies by 0.08 eV per atom and volumes by 2% on average. Its competing phases and elements may have used any of our builds. Put on one zero, their energies agreed within 0.13 meV per atom in nine of ten, but about one magnetic run in fifty ended in another state."}, "notes": ["A learned potential took the relaxation's first steps, and DFT finished it. No distortion of lower symmetry was looked for, except any that an order of spins or orbitals brings, so the crystal may be unstable against one.", "The values with spin–orbit coupling rest on a further run, with no atom moved and the spins started along c. All the others leave it out.", "The hull is built from a list of measured and predicted phases of these elements, in the same method. Most of those were relaxed by a learned potential and then loosely by DFT, which in a few left the potential's cell as it was.", "In our tests the cohesive energies of 22 transition metals missed by 0.4 eV per atom on average, and a compound carries its elements' errors in proportion.", "The states at the Fermi level are averaged over about 0.1 eV.", "Our list of phases has no other structure of this formula, so none was compared.", "r²SCAN puts the magnetic metals Cr, Fe and Co too low in energy beside many of their compounds, so one that has been made can seem unstable, most of all where that element is among its competing phases. In our tests, the formation energies of CoSb, Co₂P, Zr₂Co, HfCo₂, FeGe, FeSi and Cr₃Si lay about 0.1 to 0.2 eV per atom above measured ones, but those of Pt's alloys with Cr or Fe (CrPt₃, FePt, FePt₃ and Fe₃Pt) lay about as far below. r²SCAN puts grey tin, the reference for Sn, about 0.1 eV per atom too far below white tin, the metal (against the real difference in Mehl et al., arXiv:2010.07168). So a metal's formation energy can be about 0.1 eV too high for each Sn atom, as our fit to measured intermetallics also finds, with a wide scatter. That changes its energy above the hull only where elemental Sn is a competing phase.", "r²SCAN can give a metal moments that are too large, or that the real one lacks, and can choose the wrong order."], "caution": "Some of these results are doubtful; see the notes after them.", "structure": {"cell": {"a": 7.327, "c": 3.571}, "sites": [["Sc", "3f", 0.3896, 0, 0], ["Co", "2d", "1/3", "2/3", 0.5], ["Ir", "1a", 0, 0, 0], ["Sn", "3g", 0.7205, 0, 0.5]], "relaxed_in": "r²SCAN", "before_relaxation": {"source": "a calculated one from the Open Quantum Materials Database", "space_group": "P-62m", "cell": {"a": 7.338, "c": 3.539}, "sites": [["Sc", "3f", 0.3951, 0, 0], ["Co", "2d", "1/3", "2/3", 0.5], ["Ir", "1a", 0, 0, 0], ["Sn", "3g", 0.7175, 0, 0.5]]}}, "values": {"formation_energy_eV_per_atom": -0.545, "energy_above_hull_meV_per_atom": 72, "cohesive_energy_eV_per_atom": 4.82, "band_gap_eV": 0.0, "states_at_fermi_level_per_eV_per_atom": 0.44, "unenhanced_sommerfeld_coefficient_mJ_per_K2_per_mol_of_atoms": 1.03, "density_g_per_cm3": 8.01, "volume_Å3_per_atom": 18.45, "magnetic_order": "antiferromagnetic", "kind_of_order_is_decided_in_this_method": true, "net_moment_μB_per_formula_unit": 0.0, "formation_energy_with_spin_orbit_eV_per_atom": -0.542, "band_gap_with_spin_orbit_eV": 0.0, "states_at_fermi_level_with_spin_orbit_per_eV_per_atom": 0.43, "dimensions_of_bonding": 3, "is_polar": false, "nearest_neighbours_Å": {"Co–Sn": 2.66, "Ir–Sn": 2.72, "Sc–Ir": 2.85}, "neighbours": {"Sc": "1 Ir at 2.85 Å, 4 Co at 2.88 Å, 6 Sn (2 at 3.01 and 4 at 3.11 Å) and 2 Sc at 3.57 Å", "Co": "3 Sn at 2.66 Å and 6 Sc at 2.88 Å", "Ir": "6 Sn at 2.72 Å and 3 Sc at 2.85 Å", "Sn": "2 Co at 2.66 Å, 2 Ir at 2.72 Å and 6 Sc (2 at 3.01 and 4 at 3.11 Å)"}, "shortest_distances_of_other_pairs_Å": {"Sn–Sn": 3.55, "Co–Co": 3.57, "Ir–Ir": 3.57}, "lowest_mixture_of_other_formulas": [{"formula": "Sc3CoIr2Sn3", "space_group": "P-62m", "share_of_atoms": 0.5, "formation_energy_eV_per_atom": -0.76, "structure_is_by_analogy": true}, {"formula": "ScCo2Sn", "space_group": "Fm-3m", "share_of_atoms": 0.333, "formation_energy_eV_per_atom": -0.364, "structure_is_from": "the Materials Project"}, {"formula": "ScSn", "space_group": "I4_1/amd", "share_of_atoms": 0.167, "formation_energy_eV_per_atom": -0.695, "structure_is_by_analogy": true}], "energy_above_that_mixture_meV_per_atom": 72}, "notes_on_the_results": {"notes": ["The formation energy is relative to hcp Sc (ferromagnetic in r²SCAN, unlike the real metal; the moments lower that metal by about 40 meV per Sc atom), ferromagnetic fcc Co (lower in r²SCAN than its usual form), fcc Ir and grey Sn.", "In its magnetic order, a distortion strains the crystal by up to 0.9% and shifts atoms by up to 0.06 Å, which is averaged out in the structure that is given."]}, "run_times": {"relaxation_and_ground_state": ["The learned potential PET-OMat, first guess at the structure, which DFT may not use (9 atoms): 7 s on 4 vCPUs (Intel Xeon).", "r²SCAN single point, 7 runs (9 atoms): from 19 s (396 k-points, light settings) to 1.8 min (672 k-points, spin-polarised) on 4 vCPUs (Intel Xeon), summing to 6.7 min.", "r²SCAN single point, 13 runs (spin-polarised): from 16 s (18 atoms, 198 k-points, light settings) to 88 s (18 atoms, 336 k-points) on 16 vCPUs, summing to 8.8 min.", "r²SCAN relaxation, 5 runs (spin-polarised): from 9 s (9 atoms, 275 k-points, 5 steps) to 2.0 min (18 atoms, 165 k-points, 9 steps) on 16 vCPUs, summing to 3.9 min.", "r²SCAN single point with band energies (18 atoms, 336 k-points, bands at 144 k-points, spin-polarised): 2.6 min on 16 vCPUs (Intel Xeon).", "r²SCAN single point with density of states (18 atoms, 64 k-points, 512-point k-mesh for the density of states, spin-polarised): 62 s on 16 vCPUs (Intel Xeon).", "r²SCAN+SOC single point with density of states (18 atoms, 64 k-points, 512-point k-mesh for the density of states): 3.5 min on 16 vCPUs (Intel Xeon).", "Together these used 5.7 vCPU-hours."]}}